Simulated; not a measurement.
{"formula": "HfSnO4", "space_group": "Cmmm", "property": "pair of antisites", "of": {"defect": "Hf and Sn on each other's sites", "charge": 0}, "method": {"name": "r²SCAN supercell, relaxed in a fixed cell", "program": "dft", "known_error": "It wasn't checked against measurement; in our tests larger cells changed it by up to 0.52 eV, and may change it by more where the two atoms aren't neighbours or leave their sites."}, "notes": ["Two nearby atoms of unlike elements, from among Hf and Sn, were exchanged in a supercell of 96 atoms that repeats every 11.6 Å, and all atoms were relaxed in the fixed cell.", "Only the neutral defect was calculated, though in a crystal with a gap a charged one may cost less.", "The values leave out spin–orbit coupling.", "The remaining notes are on the crystal's structure and ground state.", "The gap in r²SCAN is typically 20 to 30% too narrow, by our tests."], "values": {"energy_to_exchange_two_nearby_atoms_eV": 0.23}, "structure": {"cell": {"a": 6.779, "b": 6.831, "c": 3.201}, "sites": [["Hf", "2a", 0, 0, 0], ["Sn", "2c", 0.5, 0, 0.5], ["O", "4h", 0.1957, 0, 0.5], ["O", "4i", 0, 0.3062, 0]], "relaxed_in": "r²SCAN", "starting_structure": "a calculated one, made by putting other elements into a structure from the Materials Project or the Crystallography Open Database and relaxing it with the learned potential PET-OMat"}, "ground_state": {"method": "r²SCAN", "program": "dft", "energy_above_hull_meV_per_atom": 26, "magnetic_order": "none"}, "notes_on_the_results": {"notes": ["The cheapest pair is Hf–Sn (3.77 Å), whose exchange takes 0.23 eV.", "The mean distance to the atoms that were nearest to each site goes from 2.08 to 2.07 Å with Sn on Hf's site (6 O) and from 2.07 to 2.09 Å with Hf on Sn's site (6 O).", "The crystal's gap in r²SCAN is 3.05 eV, and the swap leaves no level deep in it, and no free electrons or holes.", "A learned potential (PET-OMat) gave DFT its first guesses, and found no other low minimum by pushing the atoms around this pair, leaving aside any in which it goes back. Also relaxed: Hf–Sn (3.75 Å), 0.02 eV higher."]}, "run_times": {"this_property": ["The learned potential PET-OMat, relaxations of a supercell with an antisite pair (96 atoms, 2 defect positions): 35 s on 16 vCPUs (Intel Xeon).", "r²SCAN relaxation in a fixed cell, 3 runs (96 atoms, 4 k-points): from 18 s (4 steps) to 82 s (5 steps) on 16 vCPUs, summing to 2.0 min.", "r²SCAN single point, 6 runs: from 3 s (6 atoms, 64 k-points) to 4.9 min (96 atoms, 4 k-points, spin-polarised) on 4 vCPUs, summing to 9.3 min.", "r²SCAN single point (96 atoms, 16 k-points): 57 s on 16 vCPUs (Intel Xeon).", "r²SCAN single point (96 atoms, 16 k-points): 6 s on one H100 GPU.", "Together these used 94 vCPU-minutes and 6 s of an H100.", "Its runs, timed or not, include those on the perfect crystal."]}}